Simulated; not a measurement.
{"material": "amorphous Nb₀.₈B₀.₂O₂.₃ on GaN", "family": "amorphous insulators on GaN and silicon carbide", "design": {"channel": "GaN", "host": "Nb", "guest": "B", "share": 0.2, "nitrogen": 0}, "what": "one cell of amorphous Nb₀.₈B₀.₂O₂.₃", "formula": "Nb24B6O69", "method": "Quenched from the melt with the learned potential PET-MAD, which also gave the vibrations, and relaxed with its cell in r²SCAN (our DFT code). The gap with vibrations is from one snapshot, so its difference from the gap at rest is noisy. A gap is at Γ. It passes over one filled level for every 20 anions, and up to as many empty ones that are spread over fewer than ten atoms. Our DFT code is version 0.2.0, and VASP is version 6.6.1, in our patched build r10. PET-MAD gives forces in two ways, as the gradient of its energy and by a quicker direct prediction, which needn't agree with it. This cell was quenched with the gradient, and the glasses in the method's own check against measurements with the direct forces. The optical permittivity is from r²SCAN in VASP.", "check_against_measurements": {"summary": "Barriers for holes were compared with 18 photoemission values from three groups, mostly of simple oxides on GaN. A change of insulator within one group's values was 0.63 eV off, against 1.03 eV for predicting no change, but among the metal oxides alone it was hardly better than predicting no change. Barriers for electrons failed the same check (1.6 eV off, no better than no change), and oxynitrides, the interface's own dipole and the other properties are unchecked.", "properties": {"barrier for holes": {"bar": "missed, with an error in a change of 0.63 eV, where 0.5 was allowed and predicting no change gives 1.03", "least_change_taken_as_resolved": "0.65 eV"}}, "failed": {"barrier for electrons": "an error in a change of 1.63 eV, against a bar of 0.50 and 1.60 for predicting no change"}}, "known_limit": "Against 12 measured cases on GaN and SiC, ten of this method's conduction edges were within about 0.8 eV, as often high as low. MgO's was about 3 eV too low, and that of an oxide of Al and Ti 1.5 eV too high. So a change in the barrier for electrons between insulators was no better than predicting none.", "caveats": ["By our own rule, a cell is partly crystallised if its cations' strongest Bragg peak is over half a perfect crystal's. Glassy ones have 0.15 to 0.4 of it, and some lie between.", "The hybrid's gaps of these glasses can miss those of real films by about 2 eV either way. Silica's is 9.9 eV against a measured 8.9 (Afanas'ev and Stesmans, 2000), and MgO's barriers on GaN are 2.3 eV for holes and 0.1 for electrons, against a measured 1.2 and 2.8 (Supardan and colleagues, 2019)."], "quench_ps": 13.8, "partly_crystallised": false, "density_g_cm3": 3.168, "optical_permittivity_zz": 3.453, "gap_ev": {"r2scan": 3.433, "hse06": 4.466, "dielectric_dependent_pbe0": 5.591, "dielectric_dependent_pbe0_with_vibrations": 5.287}, "cations": {"B": {"anions_around": 3.0, "median_bond_angstrom": 1.368}, "Nb": {"anions_around": 5.125, "median_bond_angstrom": 1.929}}, "largest_force_left_ev_angstrom": 0.063, "structure_from_learned_potential": {"lattice_angstrom": [[12.189, 0.0, 0.0], [0.0, 12.189, 0.0], [0.0, 0.0, 12.189]], "sites_fractional": [["O", 0.9822, 0.6906, 0.5474], ["O", 0.7669, 0.6317, 0.2717], ["O", 0.9685, 0.1577, 0.3806], ["B", 0.0183, 0.8623, 0.2279], ["B", 0.3942, 0.8838, 0.5715], ["O", 0.1705, 0.6117, 0.6355], ["Nb", 0.6859, 0.2174, 0.8494], ["Nb", 0.1839, 0.3507, 0.9889], ["O", 0.9679, 0.9961, 0.8653], ["O", 0.4347, 0.6491, 0.2954], ["Nb", 0.5553, 0.3725, 0.3068], ["O", 0.2121, 0.597, 0.1924], ["O", 0.7587, 0.8709, 0.8375], ["Nb", 0.3713, 0.1248, 0.3191], ["O", 0.6889, 0.3034, 0.291], ["O", 0.4632, 0.0239, 0.3509], ["O", 0.3524, 0.6295, 0.4777], ["O", 0.5342, 0.3812, 0.6917], ["O", 0.7699, 0.6699, 0.9711], ["O", 0.5275, 0.2018, 0.8485], ["Nb", 0.6536, 0.8578, 0.5089], ["Nb", 0.0749, 0.0544, 0.4051], ["O", 0.4113, 0.5232, 0.6594], ["O", 0.3635, 0.1931, 0.4908], ["O", 0.343, 0.4904, 0.3385], ["O", 0.1246, 0.7691, 0.0365], ["O", 0.5009, 0.883, 0.5464], ["O", 0.5175, 0.5248, 0.8245], ["Nb", 0.3752, 0.1571, 0.8421], ["O", 0.0438, 0.9295, 0.5006], ["Nb", 0.8435, 0.262, 0.3352], ["O", 0.8608, 0.2009, 0.1848], ["B", 0.0824, 0.5072, 0.9002], ["O", 0.5138, 0.3595, 0.4609], ["B", 0.7734, 0.3861, 0.0136], ["Nb", 0.9217, 0.2002, 0.0474], ["Nb", 0.007, 0.5884, 0.674], ["O", 0.9068, 0.3857, 0.3356], ["O", 0.2867, 0.0621, 0.7539], ["Nb", 0.0314, 0.918, 0.9967], ["O", 0.372, 0.858, 0.0991], ["O", 0.4529, 0.2522, 0.285], ["Nb", 0.6012, 0.6585, 0.2857], ["Nb", 0.4787, 0.2797, 0.5839], ["Nb", 0.3479, 0.5102, 0.1785], ["Nb", 0.9317, 0.8325, 0.5371], ["O", 0.3067, 0.4461, 0.898], ["O", 0.492, 0.4411, 0.1801], ["O", 0.6024, 0.5183, 0.3523], ["O", 0.8665, 0.6454, 0.7379], ["O", 0.0566, 0.76, 0.2511], ["O", 0.2118, 0.0935, 0.3543], ["O", 0.9923, 0.0647, 0.052], ["O", 0.3594, 0.236, 0.6907], ["O", 0.8167, 0.8502, 0.4454], ["O", 0.2776, 0.2331, 0.9298], ["Nb", 0.7797, 0.6075, 0.123], ["B", 0.3767, 0.5917, 0.3764], ["O", 0.0963, 0.3982, 0.8685], ["O", 0.7078, 0.0717, 0.7749], ["Nb", 0.2787, 0.109, 0.6013], ["O", 0.1145, 0.5215, 0.0087], ["O", 0.0523, 0.5852, 0.8299], ["O", 0.8113, 0.1572, 0.9411], ["O", 0.1381, 0.118, 0.556], ["O", 0.33, 0.0851, 0.1686], ["O", 0.9354, 0.6172, 0.1153], ["O", 0.618, 0.7825, 0.3721], ["O", 0.6877, 0.7669, 0.6107], ["O", 0.8987, 0.8737, 0.6814], ["O", 0.2703, 0.3935, 0.1166], ["O", 0.0746, 0.2662, 0.0489], ["O", 0.4088, 0.0373, 0.9355], ["O", 0.9773, 0.46, 0.6302], ["O", 0.8791, 0.3536, 0.0094], ["O", 0.6948, 0.3415, 0.947], ["O", 0.0405, 0.9538, 0.2886], ["Nb", 0.8476, 0.9912, 0.7761], ["Nb", 0.7429, 0.145, 0.6029], ["O", 0.1775, 0.9665, 0.9921], ["O", 0.3407, 0.7985, 0.6209], ["O", 0.6233, 0.6687, 0.1354], ["O", 0.7045, 0.0075, 0.5468], ["Nb", 0.3862, 0.5681, 0.8992], ["O", 0.7365, 0.2702, 0.7202], ["Nb", 0.3146, 0.6465, 0.6315], ["Nb", 0.8356, 0.739, 0.8546], ["O", 0.3911, 0.599, 0.0505], ["B", 0.4916, 0.4782, 0.7241], ["O", 0.7425, 0.4627, 0.0918], ["O", 0.961, 0.8754, 0.1297], ["O", 0.8801, 0.0922, 0.6583], ["O", 0.9626, 0.7955, 0.9107], ["Nb", 0.3221, 0.9813, 0.0549], ["O", 0.5776, 0.1728, 0.5983], ["O", 0.3297, 0.975, 0.5501], ["O", 0.3257, 0.6657, 0.8001], ["Nb", 0.0887, 0.6598, 0.1271], ["O", 0.7827, 0.2279, 0.4835]]}, "structure_after_r2scan": {"lattice_angstrom": [[11.902, -0.032, 0.066], [-0.032, 12.528, -0.322], [0.066, -0.322, 11.955]], "sites_fractional": [["O", 0.0226, 0.7101, 0.566], ["O", 0.772, 0.6524, 0.2542], ["O", 0.98, 0.1613, 0.3692], ["B", 0.0107, 0.8668, 0.214], ["B", 0.3818, 0.8812, 0.5952], ["O", 0.183, 0.599, 0.6574], ["Nb", 0.6863, 0.22, 0.8306], ["Nb", 0.1845, 0.3607, 0.9916], ["O", 0.0039, 0.9961, 0.8454], ["O", 0.4394, 0.6408, 0.3038], ["Nb", 0.5492, 0.3579, 0.3019], ["O", 0.2014, 0.6078, 0.1923], ["O", 0.7776, 0.923, 0.8713], ["Nb", 0.3878, 0.0999, 0.3183], ["O", 0.6912, 0.3009, 0.279], ["O", 0.4846, 0.0127, 0.3639], ["O", 0.3639, 0.6508, 0.4959], ["O", 0.5289, 0.3848, 0.6882], ["O", 0.7485, 0.7057, 0.9493], ["O", 0.5243, 0.2129, 0.8317], ["Nb", 0.6507, 0.8382, 0.5558], ["Nb", 0.0751, 0.0535, 0.3984], ["O", 0.43, 0.5424, 0.666], ["O", 0.3662, 0.1834, 0.484], ["O", 0.3181, 0.512, 0.3577], ["O", 0.1206, 0.7596, 0.021], ["O", 0.495, 0.8694, 0.5861], ["O", 0.5247, 0.5202, 0.8375], ["Nb", 0.3736, 0.1631, 0.8381], ["O", 0.0232, 0.9413, 0.4932], ["Nb", 0.8443, 0.2542, 0.3285], ["O", 0.8635, 0.1907, 0.1753], ["B", 0.0671, 0.4973, 0.9027], ["O", 0.4985, 0.3604, 0.4557], ["B", 0.7748, 0.3861, 0.0082], ["Nb", 0.9359, 0.1982, 0.0403], ["Nb", 0.0098, 0.5941, 0.6774], ["O", 0.9075, 0.3751, 0.3443], ["O", 0.2796, 0.0696, 0.7491], ["Nb", 0.0338, 0.9108, 0.9783], ["O", 0.4047, 0.8386, 0.0312], ["O", 0.4651, 0.2262, 0.2789], ["Nb", 0.6189, 0.6435, 0.304], ["Nb", 0.4751, 0.2787, 0.58], ["Nb", 0.3344, 0.5247, 0.1974], ["Nb", 0.941, 0.8325, 0.5551], ["O", 0.3007, 0.4586, 0.9023], ["O", 0.4722, 0.4276, 0.1936], ["O", 0.6172, 0.5067, 0.3465], ["O", 0.8661, 0.6636, 0.7245], ["O", 0.041, 0.7671, 0.2409], ["O", 0.2247, 0.0708, 0.3578], ["O", 0.9913, 0.0608, 0.036], ["O", 0.3526, 0.2355, 0.684], ["O", 0.8073, 0.8081, 0.4865], ["O", 0.2839, 0.2477, 0.9318], ["Nb", 0.7574, 0.6304, 0.0899], ["B", 0.3759, 0.6037, 0.3929], ["O", 0.0872, 0.3914, 0.8696], ["O", 0.6961, 0.0778, 0.7595], ["Nb", 0.2757, 0.1057, 0.5933], ["O", 0.1003, 0.5168, 0.0136], ["O", 0.0337, 0.5724, 0.8362], ["O", 0.8386, 0.1565, 0.9018], ["O", 0.1311, 0.1189, 0.5554], ["O", 0.3553, 0.0363, 0.1695], ["O", 0.9194, 0.6357, 0.0893], ["O", 0.6119, 0.7381, 0.4338], ["O", 0.6874, 0.7906, 0.6917], ["O", 0.8915, 0.8819, 0.696], ["O", 0.2571, 0.406, 0.1261], ["O", 0.0821, 0.2643, 0.0522], ["O", 0.4141, 0.0493, 0.9259], ["O", 0.9721, 0.4767, 0.6114], ["O", 0.8773, 0.3462, 0.0218], ["O", 0.6955, 0.3285, 0.9482], ["O", 0.0372, 0.9572, 0.2763], ["Nb", 0.8613, 0.0236, 0.7945], ["Nb", 0.7394, 0.1259, 0.5919], ["O", 0.1869, 0.9487, 0.9862], ["O", 0.3171, 0.8089, 0.6487], ["O", 0.606, 0.6601, 0.1422], ["O", 0.6961, 0.9861, 0.5425], ["Nb", 0.3924, 0.5724, 0.915], ["O", 0.7402, 0.269, 0.7033], ["Nb", 0.3213, 0.6561, 0.6537], ["Nb", 0.812, 0.7722, 0.8243], ["O", 0.397, 0.5976, 0.0692], ["B", 0.4975, 0.4835, 0.7297], ["O", 0.7423, 0.486, 0.0518], ["O", 0.9566, 0.8791, 0.1131], ["O", 0.8806, 0.0892, 0.6504], ["O", 0.9549, 0.8, 0.8884], ["Nb", 0.3409, 0.9607, 0.0312], ["O", 0.576, 0.1739, 0.5842], ["O", 0.3287, 0.9677, 0.5524], ["O", 0.3372, 0.6736, 0.8223], ["Nb", 0.0748, 0.6637, 0.1155], ["O", 0.7777, 0.1986, 0.4671]]}, "run_times": ["r²SCAN and HSE06 on the channel's crystal in our DFT code (4 atoms): 11 s on 16 vCPUs (Intel Xeon).", "melt and quench of the insulator on the channel with PET-MAD, 10 runs (289 atoms): 1,001 to 1,635 s each on 16 vCPUs (AMD EPYC, Intel Xeon).", "r²SCAN relaxation of the stack in our DFT code, 10 runs (379 atoms): 459 to 835 s each on 16 vCPUs (AMD EPYC, Intel Xeon).", "melt, quench and vibrations of the glass with PET-MAD, on its energy's gradient, 6 runs (99 atoms): 3,394 to 3,894 s each on 4 vCPUs (AMD EPYC).", "r²SCAN relaxation of the glass in our DFT code, 6 runs (99 atoms): 163 to 403 s each on 16 vCPUs (AMD EPYC).", "levels of the glass in our DFT code, once with HSE06 and twice with dielectric-dependent PBE0, 6 runs (99 atoms): 235 to 502 s each on 16 vCPUs (AMD EPYC)."]}